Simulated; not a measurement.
{"formula": "BaB6", "space_group": "Pm-3m", "property": "relaxed structure and ground state", "method": {"name": "r²SCAN-L", "program": "VASP 6.6.1", "in_general": "The crystal is relaxed with density functional theory in VASP, a plane-wave PAW code, using r²SCAN-L, a meta-GGA functional that takes the density's Laplacian in place of the orbitals' kinetic energy, with spin. DFT starts from a learned potential's guess (PET-MAD or PET-OMat) where that lies near the starting structure, and from the starting structure too where the guess goes far. A few collinear magnetic orders are tried wherever a moment survives, and the relaxation keeps the starting symmetry unless such an order lowers it. All this is at 0 K, for perfectly ordered crystals, without zero-point energy, spin–orbit coupling, a Hubbard U or long-range dispersion forces. VASP gives the energies, forces and stresses, and our own optimiser moves the atoms and the cell, with the stress corrected for the finite cutoff. With moments it converges badly in VASP at these settings. In our tests on 16 small magnets a tenth of its runs failed, and only four crystals had a result after four or more hours on 16 CPUs. Four elements that it doesn't take here converged in it to energies that seem too low by over 0.1 eV per atom, and a compound could do the same.", "caveats": ["In our tests this functional took one or more elements, which it isn't run on, to energies that seem too low by over 0.1 eV per atom. A compound could do the same."]}, "values": {"volume_Å3_per_atom": 11.06, "density_g_per_cm3": 4.34, "formation_energy_eV_per_atom": -0.493, "band_gap_eV": 0.0, "magnetic_order": "none"}, "structure": {"cell": {"a": 4.262}, "sites": [["Ba", "1a", 0, 0, 0], ["B", "6f", 0.2049, 0.5, 0.5]], "relaxed_in": "r²SCAN-L", "starting_structure": "a measured one from the Crystallography Open Database", "before_relaxation": {"space_group": "Pm-3m", "cell": {"a": 4.268}, "sites": [["Ba", "1a", 0, 0, 0], ["B", "6f", 0.207, 0.5, 0.5]]}}, "measured": ["Measured at an unlisted temperature: a = 4.268 Å (Comptes Rendus Hebdomadaires des Seances de l'Academie des Sciences 234, 2621, 1952; COD 1009052). The relaxed volume is 0.4% smaller. In the measured cell, the relaxed fractional coordinates put every atom within 0.01 Å of its measured place."], "notes_on_the_results": {"notes": ["Relaxed BaB₆: space group Pm-3m, 7 atoms in the primitive cell, 11.06 Å³ per atom, 4.34 g/cm³", "Neighbours: Ba has 24 B at 3.14 Å. B has 5 B (1 at 1.75 and 4 at 1.78 Å) and 4 Ba at 3.14 Å.", "Formation energy: −0.493 eV per atom, from bcc Ba (space group Im-3m) and α-rhombohedral B (space group R-3m).", "Magnetism: no moments survive from a start with parallel spins.", "Band gap (r²SCAN-L): none, or under 0.05 eV, as the valence and conduction bands touch or nearly do. The density of states at the Fermi level, averaged over about 0.1 eV, is under 0.02 per eV per atom."]}, "run_times": {"this_calculation": ["VASP, r²SCAN-L single point, 2 runs (7 atoms): 35 s (54 k-points, spin-polarised, light settings) and 54 s (686 k-points) on 4 vCPUs (AMD EPYC).", "The learned potential PET-OMat, finite-difference Hessian to precondition DFT's relaxation, 2 runs (7 atoms): 8 to 9 s each on 4 vCPUs.", "VASP, r²SCAN-L relaxation, 2 runs (7 atoms, 3 steps): 84 s (128 k-points) and 93 s (256 k-points) on 4 vCPUs (AMD EPYC).", "VASP, r²SCAN-L single point with band energies (7 atoms, 686 k-points, bands at 282 k-points): 4.2 min on 4 vCPUs (AMD EPYC).", "Together these used 36 vCPU-minutes."]}}